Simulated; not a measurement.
{"formula": "Rb3NdTb2S6", "space_group": "C2/m", "property": "band gap", "method": {"name": "HSE06, without phonons or spin–orbit coupling", "program": "our DFT code", "known_error": "In our tests on six semiconductors with 4f electrons in the core, HSE06's gap was narrower than the measured one, mostly an edge of absorption, by 0.35 eV on average and by up to 0.6."}, "notes": ["HSE06's band edges were sought on its k-mesh, at points where the ground state's bands lie at or near their edges, and where its own levels pointed to a narrower gap. So a place that symmetry doesn't fix is usually taken from those bands, and is only rough.", "Real 4f levels can lie within the gap, and absorb light below it.", "Coordinates of k are in the reciprocal axes of the conventional cell.", "The remaining notes are on the crystal's structure and ground state.", "Nd and Tb are calculated as trivalent, with their 4f electrons held in the core, so those moments and levels are left out. Their PAW files are pslibrary's, regenerated with an added f projector that was set by agreement with VASP."], "values": {"band_gap_eV": 3.15, "gap_type": "indirect", "valence_top_at": "Γ", "conduction_bottom_at": "zone-boundary point k = (0, 1, 0)", "least_direct_gap_eV": 3.51, "least_direct_gap_at": "near k = (0.5, 0.35, −0.47)"}, "structure": {"cell": {"a": 7.108, "b": 12.312, "c": 7.98, "beta": 107.28}, "sites": [["Rb", "2a", 0, 0, 0], ["Rb", "4g", 0, 0.3347, 0], ["Nd", "2d", 0, 0.5, 0.5], ["Tb", "4h", 0, 0.1668, 0.5], ["S", "4i", 0.2244, 0, 0.6961], ["S", "8j", 0.236, 0.3295, 0.6965]], "relaxed_in": "r²SCAN+rVV10", "starting_structure": "a calculated one from the Alexandria database"}, "ground_state": {"method": "r²SCAN+rVV10", "program": "our DFT code", "energy_above_hull_meV_per_atom": 3, "band_gap_eV": 2.56, "magnetic_order_without_4f_moments": "none"}, "run_times": {"this_property": ["Our DFT code, HSE06 single point with band energies (12 atoms, 30 k-points, bands at 5 k-points): 2.2 min on 16 vCPUs (Intel Xeon)."]}}